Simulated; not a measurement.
{"formula": "K2ReH9", "space_group": "P-62m", "property": "the gap and the moments in a hybrid functional", "method": {"name": "a hybrid functional, starting from the crystal as relaxed in r²SCAN", "program": "dft", "settings": {"hybrid": "r2SCANh"}, "run_in": "r²SCANh", "as_run": ["The DFT code calculated the crystal as relaxed in r²SCAN, with no atom moved, in r²SCANh, which has 10% exact exchange at every range, with the rest of exchange and correlation from r²SCAN."], "in_general": "Bands and any moments are made self-consistent in the hybrid from the ground state's magnetic order, with atoms held and without spin–orbit coupling. The less a crystal screens, the more exact exchange it needs. In our tests against 125 nonmagnetic solids' measured gaps, HSE06 was mostly nearer where PBE0 gave under 5 eV, which averaged 0.5 too wide. PBE0 was nearer above. Beyond 6.5 eV both fell short. The DFT code gives the levels and the moments, and our own scripts find the band edges among them."}, "notes": ["The DFT code calculated the crystal as relaxed in r²SCAN, with no atom moved, in r²SCANh, which has 10% exact exchange at every range, with the rest of exchange and correlation from r²SCAN."], "structure": {"cell": {"a": 9.508, "c": 5.516}, "sites": [["K", "3f", 0.408, 0, 0], ["K", "3g", 0.7372, 0, 0.5], ["Re", "1a", 0, 0, 0], ["Re", "2d", "1/3", "2/3", 0.5], ["H", "3f", 0.8241, 0, 0], ["H", "6i", 0.1271, 0, 0.2155], ["H", "6k", 0.1435, 0.51, 0.5], ["H", "12l", 0.2228, 0.6909, 0.2786]], "relaxed_in": "r²SCAN", "starting_structure": "a measured one from the Crystallography Open Database"}, "values": {"band_gap_by_r²SCANh_in_eV": 6.36}, "notes_on_the_results": {"notes": ["Band gap (r²SCANh): 6.36 eV, indirect, from L to K. The least direct gap is 6.44 eV, at H. r²SCAN's own gap is 5.66 eV, and its least direct gap is 5.75 eV."]}, "run_times": {"this_calculation": ["r²SCANh single point with band energies (36 atoms, 16 k-points, bands at 2 k-points): 43 s on 16 vCPUs (Intel Xeon)."]}}